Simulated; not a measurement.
{"formula": "CaLaAg2", "space_group": "Fm-3m", "property": "relaxed structure and formation energy", "method": {"name": "r²SCAN", "program": "dft", "known_error": "On alloys and other crystals with few anions or none in our tests, it missed measured formation enthalpies by 0.05 eV per atom and volumes by 1.5% on average. Its competing phases and elements may have used one too. Put on one zero, their energies agreed within 0.13 meV per atom in nine of ten, but about one magnetic run in fifty ended in another state."}, "notes": ["A learned potential took the relaxation's first steps, and DFT finished it. No distortion of lower symmetry was looked for, except any that an order of spins or orbitals brings, so the crystal may be unstable against one.", "The hull is built from a list of measured and predicted phases of these elements, in the same method. Most of those were relaxed by a learned potential and then loosely by DFT, which in a few left the potential's cell as it was.", "In our tests the cohesive energies of 22 transition metals missed by 0.4 eV per atom on average, and a compound carries its elements' errors in proportion.", "The states at the Fermi level are averaged over about 0.1 eV.", "The formation energy is relative to fcc Ca, double hcp La and fcc Ag.", "Our list of phases has no other structure of this formula, so none was compared.", "The relaxed crystal is itself among the listed phases, one from the Materials Project."], "values": {"formation_energy_eV_per_atom": -0.302, "energy_above_hull_meV_per_atom": 0, "cohesive_energy_eV_per_atom": 3.24, "band_gap_eV": 0.0, "states_at_fermi_level_per_eV_per_atom": 0.79, "unenhanced_sommerfeld_coefficient_mJ_per_K2_per_mol_of_atoms": 1.86, "density_g_per_cm3": 6.22, "volume_Å3_per_atom": 26.34, "magnetic_order": "none", "dimensions_of_bonding": 3, "is_polar": false, "nearest_neighbours_Å": {"Ca–Ag": 3.25, "La–Ag": 3.25}, "neighbours": {"Ca": "8 Ag at 3.25 Å and 6 La at 3.75 Å", "La": "8 Ag at 3.25 Å and 6 Ca at 3.75 Å", "Ag": "4 Ca at 3.25 Å, 4 La at 3.25 Å and 6 Ag at 3.75 Å"}, "lowest_mixture_of_other_formulas": [{"formula": "CaAg", "space_group": "Pnma", "share_of_atoms": 0.5, "formation_energy_eV_per_atom": -0.308, "structure_is_by_analogy": true}, {"formula": "LaAg", "space_group": "Pnma", "share_of_atoms": 0.5, "formation_energy_eV_per_atom": -0.268, "structure_is_by_analogy": true}], "energy_above_that_mixture_meV_per_atom": -14}, "structure": {"cell": {"a": 7.497}, "sites": [["Ca", "4a", 0, 0, 0], ["La", "4b", 0.5, 0.5, 0.5], ["Ag", "8c", 0.25, 0.25, 0.25]], "relaxed_in": "r²SCAN", "before_relaxation": {"source": "a calculated one from the Materials Project", "space_group": "Fm-3m", "cell": {"a": 7.505}, "sites": [["Ca", "4a", 0, 0, 0], ["La", "4b", 0.5, 0.5, 0.5], ["Ag", "8c", 0.25, 0.25, 0.25]]}}, "notes_on_the_results": {"notes": ["The CaAg in the mixture lies 2 meV per atom below a measured form, which is in space group Cmcm (COD 1509163).", "No lower state came from starting with parallel or opposed spins."]}, "run_times": {"relaxation_and_ground_state": ["The learned potential PET-MAD, first guess at the structure, which DFT may not use (4 atoms): 9 s on 4 vCPUs (AMD EPYC).", "r²SCAN single point, 9 runs: from 5 s (4 atoms, 7×7×7 k-mesh, light settings) to 20 s (8 atoms, 256 k-points, spin-polarised, light settings) on 4 vCPUs (AMD EPYC), summing to 85 s.", "r²SCAN relaxation, 2 runs (4 atoms, 4 steps): 9 s (7×7×7 k-mesh) and 14 s (2,000 k-points) on 4 vCPUs (AMD EPYC).", "r²SCAN single point with band energies (4 atoms, 432 k-points, bands at 83 k-points): 9 s on 4 vCPUs (AMD EPYC).", "Together these used 8.4 vCPU-minutes."]}}